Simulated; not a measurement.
{"formula": "RbBa2(N3)5", "space_group": "P2/c", "property": "band gap under pressure", "method": {"name": "r²SCAN, from cells of slightly less and more volume with the shape and atoms relaxed, at 0 K", "program": "dft", "known_error": "In our tests of r²SCAN on nine mostly stiff crystals without moments, the gap's dE/d ln V was on average 1.0 eV from the measured one and its dE/dP 7 meV per GPa, though a soft crystal's error per GPa can be many times that."}, "notes": ["The remaining notes are on the crystal's structure and ground state.", "r²SCAN makes azides too stable beside N₂. So an azide can seem stable though the real one would release energy by giving off N₂.", "The gap in r²SCAN is typically 20 to 30% too narrow, by our tests."], "caution": "Some of these results are doubtful; see the notes after them.", "values": {"gap_slope_with_pressure_meV_per_GPa": -14.9, "gap_slope_with_log_volume_eV": 0.48, "least_direct_gap_slope_with_log_volume_eV": 0.42, "hydrostatic_bulk_modulus_GPa": 32.5}, "structure": {"cell": {"a": 8.705, "b": 5.642, "c": 14.606, "beta": 126.47}, "sites": [["Rb", "2e", 0, 0.0785, 0.25], ["Ba", "4g", 0.3126, 0.4974, 0.0502], ["N", "2a", 0, 0, 0], ["N", "2d", 0.5, 0, 0], ["N", "2f", 0.5, 0.0046, 0.25], ["N", "2f", 0.5, 0.2122, 0.25], ["N", "2f", 0.5, 0.7968, 0.25], ["N", "4g", 0.0889, 0.4937, 0.1365], ["N", "4g", 0.1336, 0.0037, 0.9985], ["N", "4g", 0.1626, 0.4398, 0.7305], ["N", "4g", 0.2353, 0.3751, 0.8239], ["N", "4g", 0.4277, 0.1733, 0.4468]], "relaxed_in": "r²SCAN", "starting_structure": "a measured one from the Crystallography Open Database"}, "ground_state": {"method": "r²SCAN", "program": "dft", "energy_above_hull_meV_per_atom": 49, "band_gap_eV": 4.27, "magnetic_order": "none"}, "notes_on_the_results": {"notes": ["With 2% less and more volume (steps of 0.02 in ln V), and the shape and atoms relaxed, the pressure changes by +0.69 and −0.61 GPa, which is a bulk modulus of 32.5 GPa. Each 1% of volume changes a by 0.45%, b by 0.26% and c by 0.26%, and the angles too.", "The r²SCAN gap changes by −9 meV when squeezed and by +10 meV when stretched, so dE/d ln V is 0.48 eV and dE/dP is −14.9 meV per GPa.", "The least direct gap changes by −8 meV when squeezed and by +8 meV when stretched, so its dE/d ln V is 0.42 eV and its dE/dP is −12.8 meV per GPa.", "A slope of under 1 eV in the volume is within the method's error, so even its sign is unsure."]}, "run_times": {"this_property": ["r²SCAN relaxation in a fixed cell, 7 runs (36 atoms, 80 k-points): from 19 s (3 steps) to 1.9 min (5 steps) on 16 vCPUs, summing to 8.7 min.", "r²SCAN single point with band energies, 3 runs (36 atoms, 18 k-points, bands at 32 k-points): 19 to 24 s each on 16 vCPUs (Intel Xeon), summing to 62 s.", "Together these used 2.6 vCPU-hours."]}}